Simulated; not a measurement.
{"formula": "Ba6BiSe4", "space_group": "Cmcm", "property": "band gap", "method": {"name": "HSE06, without phonons or spin–orbit coupling", "program": "dft", "known_error": "We have no test on such magnets, and in our tests on 44 magnetic insulators of 3d metals HSE06 missed the measured gap by 0.7 eV on average."}, "notes": ["The least direct gap is taken within one spin.", "Spin–orbit coupling, which is left out, may narrow or close this gap.", "In our tests on 266 insulators with bismuth, it took 0.45 eV off the gap in the median, and up to 1.7.", "HSE06's band edges were sought on its k-mesh, at points where the ground state's bands lie at or near their edges, and where its own levels pointed to a narrower gap. So a place that symmetry doesn't fix is usually taken from those bands, and is only rough.", "HSE06 with spin–orbit coupling isn't set up here for magnets.", "Coordinates of k are in the reciprocal axes of the conventional cell.", "The remaining notes are on the crystal's structure and ground state.", "r²SCAN+rVV10 can give a metal moments that are too large, or that the real one lacks, and can choose the wrong order."], "caution": "The crystal's structure or ground state is in some doubt; see the notes after the results.", "values": {"band_gap_eV": 0.07, "gap_type": "between opposite spins", "valence_top_at": "near k = (0.07, 1, 0)", "conduction_bottom_at": "zone-boundary point k = (0, 1, 0)", "least_direct_gap_eV": 0.14, "least_direct_gap_at": "zone-boundary point k = (0, 1, 0)", "band_gap_with_spin_orbit_eV": null}, "structure": {"cell": {"a": 4.77, "b": 15.32, "c": 23.694}, "sites": [["Ba", "4a", 0, 0, 0], ["Ba", "4c", 0, 0.1705, 0.25], ["Ba", "8f", 0, 0.2724, 0.5854], ["Ba", "8f", 0, 0.4559, 0.1643], ["Bi", "4c", 0, 0.8404, 0.25], ["Se", "8f", 0, 0.0926, 0.1227], ["Se", "8f", 0, 0.3621, 0.0412]], "relaxed_in": "r²SCAN+rVV10", "starting_structure": "a calculated one from the Alexandria database"}, "ground_state": {"method": "r²SCAN+rVV10", "program": "dft", "energy_above_hull_meV_per_atom": 32, "band_gap_eV": 0.0, "band_gap_with_spin_orbit_eV": 0.0, "magnetic_order": "ferromagnetic", "kind_of_order_is_decided_in_this_method": false}, "notes_on_the_results": {"notes": ["The valence top is in the majority spin, and the conduction bottom in the other.", "At their nearest, the two edges' k-points lie 0.09 Å⁻¹ apart.", "The remaining notes are on the crystal's structure and ground state.", "The magnetic order is undecided, since a rougher run with opposed spins, which are slight within the atomic spheres, ended near or below parallel spins and wasn't followed up.", "The ground state's bands, in r²SCAN+rVV10, touch or overlap only slightly, and that functional can close a real gap.", "Spin–orbit coupling takes the ground state's density of states at the Fermi level from 0.12 to 0.09 per eV per atom."]}, "run_times": {"this_property": ["HSE06 single point with band energies, 3 runs (22 atoms, 15 k-points, spin-polarised): from 66 s (bands at 5 k-points) to 74 s (bands at 10 k-points) on 32 vCPUs (AMD EPYC), summing to 3.5 min."]}}